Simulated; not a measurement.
{"formula": "Ca2MgAg4Zn3", "space_group": "P-4m2", "property": "relaxed structure and formation energy", "method": {"name": "r²SCAN", "program": "dft", "known_error": "On alloys and other crystals with few anions or none in our tests, it missed measured formation enthalpies by 0.05 eV per atom and volumes by 1.5% on average. Its competing phases and elements may have used any of our builds. Put on one zero, their energies agreed within 0.13 meV per atom in nine of ten, but about one magnetic run in fifty ended in another state."}, "notes": ["The hull is built from a list of measured and predicted phases of these elements, in the same method. Most of those were relaxed by a learned potential and then loosely by DFT, which in a few left the potential's cell as it was.", "In our tests the cohesive energies of 22 transition metals missed by 0.4 eV per atom on average, and a compound carries its elements' errors in proportion.", "The states at the Fermi level are averaged over about 0.1 eV.", "A label such as Ag1 counts that element's sites, in the structure's order.", "Our list of phases has no other structure of this formula, so none was compared."], "structure": {"cell": {"a": 4.232, "c": 11.619}, "sites": [["Ca", "2g", 0, 0.5, 0.2597], ["Mg", "1a", 0, 0, 0], ["Ag", "1c", 0.5, 0.5, 0.5], ["Ag", "1d", 0, 0, 0.5], ["Ag", "2g", 0, 0.5, 0.8525], ["Zn", "1b", 0.5, 0.5, 0], ["Zn", "2g", 0, 0.5, 0.6333]], "relaxed_in": "r²SCAN", "before_relaxation": {"source": "a calculated one from the Alexandria database", "space_group": "P-4m2", "cell": {"a": 4.369, "c": 11.357}, "sites": [["Ca", "2g", 0, 0.5, 0.2623], ["Mg", "1a", 0, 0, 0], ["Ag", "1c", 0.5, 0.5, 0.5], ["Ag", "1d", 0, 0, 0.5], ["Ag", "2g", 0, 0.5, 0.8556], ["Zn", "1b", 0.5, 0.5, 0], ["Zn", "2g", 0, 0.5, 0.6314]]}}, "values": {"formation_energy_eV_per_atom": -0.205, "energy_above_hull_meV_per_atom": 53, "cohesive_energy_eV_per_atom": 2.38, "band_gap_eV": 0.0, "states_at_fermi_level_per_eV_per_atom": 0.41, "unenhanced_sommerfeld_coefficient_mJ_per_K2_per_mol_of_atoms": 0.96, "density_g_per_cm3": 5.84, "volume_Å3_per_atom": 20.81, "magnetic_order": "none", "dimensions_of_bonding": 3, "is_polar": false, "nearest_neighbours_Å": {"Ag–Zn": 2.55, "Mg–Ag": 2.72, "Ca–Zn": 3.24}, "neighbours": {"Ca": "6 Zn (4 at 3.24 and 2 at 3.69 Å), 8 Ag (4 at 3.26 and 4 at 3.50 Å) and 2 Mg at 3.69 Å", "Mg": "4 Ag at 2.72 Å, 4 Zn at 2.99 Å and 4 Ca at 3.69 Å", "Ag1 and Ag2": "4 Zn at 2.62 Å, 4 Ag at 2.99 Å and 4 Ca at 3.50 Å [distorted cuboctahedron]", "Ag3": "3 Zn (1 at 2.55 and 2 at 2.72 Å), 2 Mg at 2.72 Å and 4 Ca at 3.26 Å", "Zn1": "4 Ag at 2.72 Å, 4 Mg at 2.99 Å and 4 Ca at 3.69 Å", "Zn2": "5 Ag (1 at 2.55 and 4 at 2.62 Å) and 4 Ca at 3.24 Å"}, "lowest_mixture_of_other_formulas": [{"formula": "Ca2Ag3Zn", "space_group": "Cm", "share_of_atoms": 0.429, "formation_energy_eV_per_atom": -0.294, "structure_is_from": "OQMD"}, {"formula": "MgAg", "space_group": "Pm-3m", "share_of_atoms": 0.2, "formation_energy_eV_per_atom": -0.211, "structure_is_from": "the Materials Project"}, {"formula": "CaAgZn5", "space_group": "Pnma", "share_of_atoms": 0.2, "formation_energy_eV_per_atom": -0.245, "structure_is_by_analogy": true}, {"formula": "CaAg2Zn3", "space_group": "P6/mmm", "share_of_atoms": 0.171, "formation_energy_eV_per_atom": -0.238, "structure_is_from": "Alexandria"}], "energy_above_that_mixture_meV_per_atom": 53}, "notes_on_the_results": {"notes": ["DFT reaches this structure both by itself and after a learned potential has taken the relaxation's first steps. No distortion of lower symmetry was looked for, except any that an order of spins or orbitals brings, so the crystal may be unstable against one.", "The formation energy is relative to fcc Ca, hcp Mg, fcc Ag and hcp Zn.", "No lower state came from starting with parallel spins."]}, "run_times": {"relaxation_and_ground_state": ["The learned potential PET-MAD, first guess at the structure, which DFT may not use (10 atoms): 16 s on 4 vCPUs (AMD EPYC).", "r²SCAN single point, 6 runs (10 atoms): from 16 s (144 k-points, light settings) to 51 s (50 k-points, spin-polarised) on 4 vCPUs (Intel Xeon), summing to 3.8 min.", "r²SCAN relaxation (10 atoms, 196 k-points, 7 steps): 11 s on 16 vCPUs (AMD EPYC).", "r²SCAN relaxation (10 atoms, 72 k-points, 5 steps): 41 s on 4 vCPUs (Intel Xeon).", "r²SCAN single point with band energies (10 atoms, 256 k-points, bands at 121 k-points): 11 s on 16 vCPUs (AMD EPYC).", "Together these used 25 vCPU-minutes."]}}